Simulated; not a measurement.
{"formula": "Y2Zr3Rh2", "space_group": "C2/m", "property": "electric field gradients and quadrupole couplings", "method": {"name": "r²SCAN", "program": "dft", "known_error": "In our tests on 74 crystals, 83 quadrupole couplings of various elements lay typically 10% from the measured ones, and within 25% four times in five, though small ones can be far off."}, "notes": ["The gradients are for atoms at rest. Vzz is the tensor's principal value of largest size. A coupling is the size of eQVzz/h, for the isotope's tabulated quadrupole moment Q (Stone, IAEA, INDC(NDS)-0833, 2021). A site's number counts its element's sites in the structure's order."], "caution": "Some of these results are doubtful; see the notes after them.", "structure": {"cell": {"a": 11.793, "b": 3.65, "c": 8.312, "beta": 116.57}, "sites": [["Y", "4i", 0.3533, 0, 0.2007], ["Zr", "2a", 0, 0, 0], ["Zr", "4i", 0.1191, 0, 0.4432], ["Rh", "4i", 0.3454, 0, 0.7619]], "relaxed_in": "r²SCAN", "starting_structure": "a calculated one from the Alexandria database"}, "values": {"sites": {"Y": {"Vzz_1e21_V_per_m2": 6.51, "asymmetry": 0.37}, "Zr1": {"Vzz_1e21_V_per_m2": 7.93, "asymmetry": 0.01, "Vzz_axis": "at 83° to its shortest bond (to Rh)", "isotope": "91Zr", "quadrupole_coupling_size_MHz": 33.7, "highest_NQR_line_MHz": 10.1}, "Zr2": {"Vzz_1e21_V_per_m2": -1.67, "asymmetry": 0.04, "Vzz_axis": "along a", "isotope": "91Zr", "quadrupole_coupling_size_MHz": 7.09, "highest_NQR_line_MHz": 2.13}, "Rh": {"Vzz_1e21_V_per_m2": -12.2, "asymmetry": 0.27}}}, "ground_state": {"method": "r²SCAN", "program": "dft", "energy_above_hull_meV_per_atom": 57, "magnetic_order": "none"}, "notes_on_the_results": {"notes": ["At Y and Rh, a coarser mesh of k-points may change the gradient by up to a quarter, or by 0.04 × 10²¹ V/m² where it is small."]}, "run_times": {"this_property": ["r²SCAN single point with electric field gradients, 2 runs (7 atoms): 11 s (1,152 k-points) and 23 s (2,700 k-points) on 16 vCPUs (AMD EPYC)."]}}